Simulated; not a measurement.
{"formula": "Zr2Ta3W", "space_group": "R-3m", "property": "optical response and colour of a metal", "method": {"name": "r²SCAN", "program": "dft", "known_error": "In our tests on 21 metals, its reflectance near 633 nm missed the measured one by 4 percentage points in the median, but by 19 to 28 in copper, TiN and AuAl₂, and in an earlier test by 38 in VN."}, "notes": ["The spectrum is that of independent particles, without local fields or spin–orbit coupling. The free electrons' damping isn't calculated, but taken as 0.1 eV. The transitions between bands are smeared by 0.1 eV, and their lifetimes, which would smooth peaks and dips, are left out.", "A reflectance is a flat surface's at normal incidence, and the colour is that of its mirror reflection in daylight. They and ε are means over polarisations. The film is free-standing and has that mean ε, and the sunlight is AM1.5G. The sphere is far smaller than the wavelength, and a value for a range is a mean over photon energy. The dip is the lowest clear local minimum from 390 to 750 nm, and its place is only rough.", "The lowest plasmon is taken as the first energy at which ε₁ rises through zero with an ε₂ under 2, or under 5 if that zero is sharp. The strongest peak of energy loss can lie far higher. Over 8 eV ε₁ often grazes zero, so the plasmon can be many eV wide, and another zero could have counted. Its energy hasn't been tested against measurement."], "structure": {"cell": {"a": 5.636, "c": 12.931}, "sites": [["Zr", "6c", 0, 0, 0.3743], ["Ta", "9d", 0.5, 0, 0.5], ["W", "3a", 0, 0, 0]], "relaxed_in": "r²SCAN", "starting_structure": "a guess, made by putting other elements into another crystal's structure, and relaxing or resizing it with learned potentials"}, "values": {"unscreened_plasma_energy_of_free_electrons_eV": 3.86, "polarisation_of_plasmon_and_onset": "none, as they are those of the mean ε", "lowest_plasmon_eV": 19.28, "interband_onset_eV": null, "reflectance_percent": {"450 nm": 59, "550 nm": 58, "633 nm": 54, "650 nm": 54}, "permittivity_at_633_nm": {"ε1": 6.6, "ε2": 26}, "dip_in_reflectance": {"wavelength_nm": 650, "reflectance_percent": 54}, "interband_ε2": {"0.5 eV": 92, "0.75 eV": 59, "1 eV": 35, "1.25 eV": 31, "1.5 eV": 25, "2 eV": 26, "3 eV": 20, "5 eV": 11}, "colour_CIELAB": {"L*": 81, "a*": -2, "b*": -2, "C*": 3}, "sunlight_absorbed_by_an_opaque_piece_percent": 39, "daylight_through_a_10_nm_film_percent": 15, "width_of_hyperbolic_range_eV": 0.0, "absorption_of_a_small_sphere_in_water_um2_per_um3": {"400 to 700 nm": 10, "700 to 1350 nm": 4.8}, "mean_interband_ε2_from_800_to_2500_nm": 44}, "ground_state": {"method": "r²SCAN", "program": "dft", "energy_above_hull_meV_per_atom": 46, "magnetic_order": "none"}, "notes_on_the_results": {"notes": ["The free electrons' plasma energy is 3.86 eV (3.8 across c and 3.9 along c). The mean ε₁ first rises through zero at 1.47 eV, but with an ε₂ of 26 that is too damped to count as a plasmon. The lowest zero that is sharp, or has little loss, is the plasmon at 19.28 eV.", "The mean ε₂ of the transitions between bands is already over 1 at 0.3 eV, the lowest energy that is looked at, so no onset is given. A clear window, in which it stays under 1 just above the plasmon, is looked for only where the plasmon lies under 5 eV.", "At 633 nm, depending on the polarisation, it reflects 54% across c and 56% along c, a contrast of 2 points.", "The absorption of a small sphere of it in water has no strong, clear peak between 0.5 and 5 eV, but rises to 47 μm² per μm³ by 5 eV. The sphere's plasmon needs ε₁ near −3.5 and a small ε₂."]}, "run_times": {"this_property": ["r²SCAN single point with independent-particle optics (6 atoms, 8×8×8 k-mesh, 105 bands, k·p interpolation between the k-points): 62 s on 4 vCPUs (AMD EPYC)."]}}